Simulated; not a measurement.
{"formula": "NiAu5Zn6", "space_group": "Immm", "property": "relaxed structure and formation energy", "method": {"name": "r²SCAN", "program": "dft", "known_error": "On alloys and other crystals with few anions or none in our tests, it missed measured formation enthalpies by 0.05 eV per atom and volumes by 1.5% on average. Its competing phases and elements may have used any of our builds. Put on one zero, their energies agreed within 0.13 meV per atom in nine of ten, but about one magnetic run in fifty ended in another state."}, "notes": ["A learned potential took the relaxation's first steps, and DFT finished it. No distortion of lower symmetry was looked for, except any that an order of spins or orbitals brings, so the crystal may be unstable against one.", "The values with spin–orbit coupling rest on a further run, with no atom moved. All the others leave it out.", "The hull is built from a list of measured and predicted phases of these elements, in the same method. Most of those were relaxed by a learned potential and then loosely by DFT, which in a few left the potential's cell as it was.", "In our tests the cohesive energies of 22 transition metals missed by 0.4 eV per atom on average, and a compound carries its elements' errors in proportion.", "The states at the Fermi level are averaged over about 0.1 eV.", "A label such as Au1 counts that element's sites, in the structure's order.", "The formation energy is relative to ferromagnetic fcc Ni, fcc Au and hcp Zn.", "Our list of phases has no other structure of this formula, so none was compared."], "structure": {"cell": {"a": 4.392, "b": 6.177, "c": 13.242}, "sites": [["Ni", "2a", 0, 0, 0], ["Au", "2d", 0.5, 0, 0.5], ["Au", "4i", 0, 0, 0.3316], ["Au", "4j", 0.5, 0, 0.1724], ["Zn", "4h", 0, 0.2717, 0.5], ["Zn", "8l", 0, 0.2384, 0.1565]], "relaxed_in": "r²SCAN", "before_relaxation": {"source": "a calculated one from the Alexandria database", "space_group": "C2/m", "cell": {"a": 13.814, "b": 6.43, "c": 4.402, "beta": 106.32}, "sites": [["Ni", "2a", 0, 0, 0], ["Au", "2b", 0, 0.5, 0], ["Au", "4i", 0.172, 0, 0.6798], ["Au", "4i", 0.3327, 0, 0.3304], ["Zn", "4h", 0, 0.228, 0.5], ["Zn", "8j", 0.1573, 0.2386, 0.1634]]}}, "values": {"formation_energy_eV_per_atom": -0.203, "energy_above_hull_meV_per_atom": 32, "cohesive_energy_eV_per_atom": 2.75, "band_gap_eV": 0.0, "states_at_fermi_level_per_eV_per_atom": 0.27, "unenhanced_sommerfeld_coefficient_mJ_per_K2_per_mol_of_atoms": 0.63, "density_g_per_cm3": 13.27, "volume_Å3_per_atom": 14.97, "magnetic_order": "none", "formation_energy_with_spin_orbit_eV_per_atom": -0.21, "band_gap_with_spin_orbit_eV": 0.0, "states_at_fermi_level_with_spin_orbit_per_eV_per_atom": 0.27, "dimensions_of_bonding": 3, "is_polar": false, "nearest_neighbours_Å": {"Ni–Zn": 2.54, "Au–Zn": 2.63}, "neighbours": {"Ni": "8 Zn (4 at 2.54 and 4 at 2.61 Å) [cube]", "Au1": "8 Zn (4 at 2.63 and 4 at 2.76 Å), 2 Ni at 3.09 Å and 4 Au at 3.13 Å", "Au2": "8 Zn (4 at 2.73, 2 at 2.75 and 2 at 2.79 Å) and 6 Au (2 at 3.04, 2 at 3.09 and 2 at 3.13 Å)", "Au3": "8 Zn (4 at 2.65, 2 at 2.68 and 2 at 2.78 Å) and 4 Au (2 at 3.04 and 2 at 3.09 Å)", "Zn1": "2 Ni at 2.61 Å, 6 Au (2 at 2.68, 2 at 2.76 and 2 at 2.79 Å) and 5 Zn (1 at 2.82 and 4 at 3.02 Å)", "Zn2": "1 Ni at 2.54 Å, 7 Au at 2.63 to 2.78 Å and 3 Zn (1 at 2.94 and 2 at 3.02 Å)"}, "lowest_mixture_of_other_formulas": [{"formula": "AuZn", "space_group": "P2_13", "share_of_atoms": 0.833, "formation_energy_eV_per_atom": -0.232, "structure_is_by_analogy": true}, {"formula": "NiZn", "space_group": "P4/mmm", "share_of_atoms": 0.167, "formation_energy_eV_per_atom": -0.254, "structure_is_from": "the Materials Project"}], "energy_above_that_mixture_meV_per_atom": 32}, "notes_on_the_results": {"notes": ["The crystal's relaxation began in space group C2/m with 12 atoms in the primitive cell, and ended within 0.03 Å of the higher symmetry of space group Immm.", "The AuZn in the mixture lies 10 meV per atom below a measured form, which is in space group Pm-3m (COD 1510322).", "No lower state came from starting with parallel or opposed spins."]}, "run_times": {"relaxation_and_ground_state": ["The learned potential PET-OMat, first guess at the structure, which DFT may not use (12 atoms): 11 s on 4 vCPUs (AMD EPYC).", "r²SCAN single point, 5 runs (12 atoms): from 16 s (192 k-points, light settings) to 22 s (48 k-points, spin-polarised) on 4 vCPUs (AMD EPYC), summing to 93 s.", "r²SCAN single point, 7 runs (spin-polarised, light settings): from 10 s (12 atoms, 200 k-points) to 43 s (24 atoms, 120 k-points) on 16 vCPUs (AMD EPYC), summing to 2.8 min.", "r²SCAN relaxation, 2 runs (12 atoms): 31 s (480 k-points, 6 steps) and 36 s (192 k-points, 13 steps) on 16 vCPUs (AMD EPYC).", "r²SCAN single point with band energies (12 atoms, 243 k-points, bands at 338 k-points): 20 s on 16 vCPUs (AMD EPYC).", "r²SCAN single point with density of states (12 atoms, 135 k-points, 1,080-point k-mesh for the density of states): 11 s on 16 vCPUs (AMD EPYC).", "r²SCAN+SOC single point with density of states (12 atoms, 135 k-points, 1,080-point k-mesh for the density of states): 60 s on 16 vCPUs (AMD EPYC).", "Together these used 94 vCPU-minutes."]}}